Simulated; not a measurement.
{"formula": "Ca2NiCoN2", "space_group": "P4_2/mnm", "property": "electric field gradients and quadrupole couplings", "method": {"name": "r²SCAN", "program": "our DFT code", "known_error": "In our tests on 74 crystals, none a known magnet or with a U, 83 quadrupole couplings lay typically 10% from the measured ones, but small ones can be far off, and in four salts with nearly degenerate d orbitals Fe's Mössbauer splittings were mostly 1.6 to 3 times too large."}, "notes": ["The gradients are for atoms at rest. Vzz is the tensor's principal value of largest size. A coupling is the size of eQVzz/h, for the isotope's tabulated quadrupole moment Q (Stone, IAEA, INDC(NDS)-0833, 2021).", "The gradient at Ni is less sure than the known error says. In our repeats of gradients over 0.3 × 10²¹ V/m² that passed our other checks, our DFT code's and VASP's sizes differed by over a quarter at 17 of 48 sites of Ni and 12 of 44 of Ir, against 4% of all others.", "The gradients are those of the magnetic state, whose order, uneven filling of the orbitals or slight distortion can give a site a gradient or an asymmetry that the structure's symmetry forbids. Where it makes a site's atoms differ, the largest is given. An NQR line leaves out the hyperfine field of that order, which would split it.", "The remaining notes are on the crystal's structure and ground state.", "r²SCAN can give a metal moments that are too large, or that the real one lacks, and can choose the wrong order."], "caution": "Some of these results are doubtful; see the notes after them.", "values": {"sites": {"Ca": {"Vzz_1e21_V_per_m2": -2.53, "asymmetry": 0.0, "isotope": "43Ca", "quadrupole_coupling_size_MHz": 2.5, "highest_NQR_line_MHz": 0.535}, "Ni": {"Vzz_1e21_V_per_m2": -3.12, "asymmetry": 0.35, "isotope": "61Ni", "quadrupole_coupling_size_MHz": 12.2, "highest_NQR_line_MHz": 6.23}, "Co": {"Vzz_1e21_V_per_m2": 1.33, "asymmetry": 0.13, "Vzz_axis": "at right angles to c (towards a neighbouring N)", "isotope": "59Co", "quadrupole_coupling_size_MHz": 13.5, "highest_NQR_line_MHz": 2.9}, "N": {"Vzz_1e21_V_per_m2": -2.26, "asymmetry": 0.2, "isotope": "14N", "quadrupole_coupling_size_MHz": 1.11, "highest_NQR_line_MHz": 0.891}}}, "structure": {"cell": {"a": 5.002, "c": 7.053}, "sites": [["Ca", "4d", 0, 0.5, 0.25], ["Ni", "2a", 0, 0, 0], ["Co", "2b", 0, 0, 0.5], ["N", "4f", 0.2528, 0.2528, 0]], "relaxed_in": "r²SCAN", "starting_structure": "a calculated one, made by putting other elements into a structure from the Materials Project or the Crystallography Open Database and relaxing it with the learned potential PET-OMat"}, "ground_state": {"method": "r²SCAN", "program": "our DFT code", "energy_above_hull_meV_per_atom": 9, "magnetic_order": "ferrimagnetic"}, "notes_on_the_results": {"notes": ["At Co, a coarser mesh of k-points changes the gradient by 15%.", "Among the atoms of Co, Vzz lies along 2 different directions.", "By Löwdin's projections, Co's d orbitals hold 7.68 electrons, and dxy + dx²−y² − (dxz + dyz)/2 − dz² is +1.03, with z along the axis of Vzz. These counts move charge from anions to cations, so they compare only between sites with like neighbours, and to about 0.03 electron. A positive imbalance makes Vzz more positive, but uneven p orbitals, which aren't counted, often outweigh it.", "At Ca, Ni and N, a coarser mesh of k-points may change the gradient by up to a quarter, or by 0.04 × 10²¹ V/m² where it is small.", "The remaining notes are on the crystal's structure and ground state.", "Without a U, r²SCAN may turn an insulating nitride with moments into a metal: in our tests HSE06 opened a gap of over 0.3 eV in 12 of 40 such metals."]}, "run_times": {"this_property": ["Our DFT code, r²SCAN single point with electric field gradients, 2 runs (12 atoms, spin-polarised): 33 s (490 k-points) and 54 s (1,134 k-points) on 16 vCPUs (AMD EPYC).", "Our DFT code, r²SCAN single point (12 atoms, 512 k-points, spin-polarised): 31 s on 16 vCPUs (AMD EPYC).", "Together these used 31 vCPU-minutes."]}}